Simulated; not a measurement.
{"formula": "Li2SmHoTe4", "space_group": "P2/m", "property": "relaxed structure and formation energy", "method": {"name": "r²SCAN+rVV10", "program": "our DFT code"}, "notes": ["A learned potential took the relaxation's first steps, and DFT finished it. No distortion of lower symmetry was looked for, except any that an order of spins or orbitals brings, so the crystal may be unstable against one.", "The values with spin–orbit coupling rest on a further run, with no atom moved. All the others leave it out. In our tests on six compounds, our DFT code and VASP differed by 0.01 eV per atom on average in the coupling's effect on the formation energy.", "The hull is built from a list of measured and predicted phases of these elements, in the same method. Most of those were relaxed by a learned potential and then loosely by DFT, which in a few left the potential's cell as it was.", "A label such as Li1 counts that element's sites, in the structure's order.", "The formation energy is relative to bcc Li, rhombohedral Sm, hcp Ho (taken without spin, though weak 5d moments would lower that metal by about 20 meV per atom in r²SCAN with 4f frozen) and trigonal Te.", "Our list of phases has no other structure of this formula, so none was compared.", "Sm and Ho are calculated as trivalent, with their 4f electrons held in the core, so those moments and levels are left out. Their PAW files are pslibrary's, regenerated with an added f projector that was set by agreement with VASP.", "Holding 4f in the core leaves false steps in formation energy from one lanthanide to the next. The energy above the hull mostly cancels these steps. A frozen 4f shell overstates the lanthanides' contraction. In our r²SCAN tests against measured cells, insulators' volumes were typically 2% too large with Pr or Nd and 1 to 2% too small with Dy to Tm, against 0.5% too large with Y, La or Lu. Sm's empty 4f level may really lie below the conduction band, and narrow the gap.", "Without spin–orbit coupling, a narrow gap in r²SCAN+rVV10 of a compound of Sb, Te, Hg or Tl can be too wide as well as too narrow.", "With spin–orbit coupling a gap in r²SCAN+rVV10 is usually too narrow, so it needn't be nearer the real one than the gap without.", "Its values with spin–orbit coupling are our DFT code's without it, plus the changes that VASP finds in r²SCAN, since our DFT code can't add it with our PAW files that hold 4f electrons in the core."], "structure": {"cell": {"a": 7.454, "b": 4.343, "c": 7.526, "beta": 109.64}, "sites": [["Li", "1a", 0, 0, 0], ["Li", "1f", 0, 0.5, 0.5], ["Sm", "1e", 0.5, 0.5, 0], ["Ho", "1g", 0.5, 0, 0.5], ["Te", "2m", 0.242, 0, 0.742], ["Te", "2n", 0.2449, 0.5, 0.2535]], "relaxed_in": "r²SCAN+rVV10", "before_relaxation": {"source": "a calculated one from the Alexandria database", "space_group": "P2/m", "cell": {"a": 7.503, "b": 4.375, "c": 7.573, "beta": 109.63}, "sites": [["Li", "1a", 0, 0, 0], ["Li", "1f", 0, 0.5, 0.5], ["Sm", "1e", 0.5, 0.5, 0], ["Ho", "1g", 0.5, 0, 0.5], ["Te", "2m", 0.2415, 0, 0.7422], ["Te", "2n", 0.2444, 0.5, 0.2534]]}}, "values": {"formation_energy_eV_per_atom": -1.523, "energy_above_hull_meV_per_atom": 2, "band_gap_eV": 1.14, "gap_is_direct": true, "least_direct_gap_eV": 1.14, "density_g_per_cm3": 6.08, "volume_Å3_per_atom": 28.68, "magnetic_order_without_4f_moments": "none", "formation_energy_with_spin_orbit_eV_per_atom": -1.509, "band_gap_with_spin_orbit_eV": 0.86, "least_direct_gap_with_spin_orbit_eV": 0.86, "dimensions_of_bonding": 3, "is_polar": false, "nearest_neighbours_Å": {"Li–Te": 3.01, "Ho–Te": 3.06, "Sm–Te": 3.11}, "neighbours": {"Li1": "6 Te at 3.06 Å [LiTe₆ octahedron]", "Li2": "6 Te at 3.01 Å [LiTe₆ octahedron]", "Sm": "6 Te at 3.11 Å [SmTe₆ octahedron]", "Ho": "6 Te (2 at 3.06 and 4 at 3.07 Å) [HoTe₆ octahedron]", "Te1": "3 Li (2 at 3.01 and 1 at 3.06 Å), 1 Ho at 3.06 Å and 2 Sm at 3.11 Å", "Te2": "3 Li (1 at 3.01 and 2 at 3.06 Å), 2 Ho at 3.07 Å and 1 Sm at 3.11 Å"}, "lowest_mixture_of_other_formulas": [{"formula": "LiHoTe2", "space_group": "R-3m", "share_of_atoms": 0.5, "formation_energy_eV_per_atom": -1.518, "structure_is_by_analogy": true}, {"formula": "LiSmTe2", "space_group": "R-3m", "share_of_atoms": 0.5, "formation_energy_eV_per_atom": -1.532, "structure_is_by_analogy": true}], "energy_above_that_mixture_meV_per_atom": 2}, "notes_on_the_results": {"notes": ["Through its 6 Te, Li1 shares edges with 6 Li, 4 Sm and 2 Ho, and corners with 6 Ho. Through its 6 Te, Li2 shares edges with 6 Li, 2 Sm and 4 Ho, and corners with 6 Sm. Through its 6 Te, Sm shares edges with 6 Li, 2 Sm and 4 Ho, and corners with 6 Li. Through its 6 Te, Ho shares edges with 6 Li, 4 Sm and 2 Ho, and corners with 6 Li.", "No moments survive from a start with parallel spins.", "The band gap is direct, at Γ. The conduction bands are as low at the zone-boundary point k = (0.5, 0.5, −0.5), to within 0.01 eV. Here k is in the reciprocal axes of the conventional cell.", "In VASP's r²SCAN, the gap with spin–orbit coupling is 0.89 eV, against 1.17 eV without it. Its band edges weren't searched for again with spin–orbit coupling, so its gap with that may be too wide."], "on_the_method": {"known_error": "On compounds with a large volume per atom in our tests, it missed measured formation enthalpies by 0.06 eV per atom and volumes by 1.7% on average. Its competing phases and elements may have used any of our builds. Put on one zero, their energies agreed within 0.13 meV per atom in nine of ten, but about one magnetic run in fifty ended in another state."}}, "run_times": {"relaxation_and_ground_state": ["The learned potential PET-OMat, first guess at the structure, which DFT may not use (8 atoms): 11 s on 4 vCPUs (AMD EPYC).", "Our DFT code, r²SCAN+rVV10 single point, 2 runs (8 atoms): 23 s (168 k-points) and 33 s (48 k-points, spin-polarised) on 4 vCPUs (Intel Xeon).", "Our DFT code, r²SCAN+rVV10 relaxation (8 atoms, 48 k-points, 5 steps): 22 s on 4 vCPUs (Intel Xeon).", "Our DFT code, r²SCAN+rVV10 single point with band energies (8 atoms, 48 k-points, bands at 108 k-points): 9 s on 16 vCPUs (Intel Xeon).", "Our DFT code, r²SCAN+rVV10 single point with band energies (8 atoms, 48 k-points, bands at 20 k-points): 16 s on 4 vCPUs (Intel Xeon)."]}}